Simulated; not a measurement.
{"formula": "Ca5ScIn6", "space_group": "Immm", "property": "orbital make-up of the electronic states", "method": {"name": "r²SCAN, with Löwdin's projections of the states", "program": "our DFT code", "known_error": "In our tests on 61 crystals, our DFT code and VASP agreed within 0.05 eV on a centre and 1 point on a share nine times in ten, but another choice of orbitals often changes a share by 10 to 60% of itself, and typically moves a centre by 0.1 eV, or by 0.3 for an early metal's d and 0.7 for a metal's p."}, "notes": ["Our DFT code projects the states on free atoms' orbitals, made orthogonal by Löwdin's method, and our own script averages over energy, so counts and shares are approximate.", "A shell's centre is the mean energy of the middle 80% of its filled states, over all its element's atoms, and its marks are the means around their 10% and 90% points. Its count includes its share of the bonds, so a formally empty shell has one too.", "Energies are from the Fermi level, and states are counted down to −17 eV. A shell may have gaps between its marks, so its centre is a mean and needn't be a level. Weight in a distant band can pull a mark far out, and the centre too.", "Densities of states are of both spins, and are converged to about 5%, except beside narrow peaks and in dips. Those at the Fermi level are averaged over about 0.1 eV, so beside a steep edge they take in its tail.", "The rest of the states lies in shells that aren't named, such as most elements' outer s, or in no orbital, as between the atoms. Most metals' empty p shells aren't projected on, so their neighbours' counts and shares take in part of that weight.", "The empty d shell of Ca is projected on for the shares, and not for the counts.", "The d shells of Ca and Sc are wide enough to take in part of the neighbours' states, so their weight in the filled states and at the Fermi level can be too high.", "These states are calculated without spin–orbit coupling, which would split In 5p."], "values": {"filled_shells": {"Sc 3d": {"electrons_per_atom": 1.8, "centre_eV": -1.61, "lower_mark_eV": -5.0, "upper_mark_eV": -0.2}, "In 5s": {"electrons_per_atom": 1.5, "centre_eV": -5.42, "lower_mark_eV": -7.0, "upper_mark_eV": -2.4}, "In 5p": {"electrons_per_atom": 2.7, "centre_eV": -1.82, "lower_mark_eV": -4.8, "upper_mark_eV": -0.5}}, "states_at_the_fermi_level_per_eV_per_atom": 0.45, "mean_states_per_eV_per_atom_in_ranges_from_the_fermi_level": {"−1.5 to 0 eV": 0.53, "−0.3 to 0 eV": 0.44, "0 to 0.3 eV": 0.4, "0 to 1.5 eV": 0.69}, "shares_at_the_fermi_level_percent": {"In 5p": 45, "Ca 3d": 28, "Sc 3d": 18, "In 5s": 5, "the rest": 4}, "states_at_the_fermi_level_per_eV_per_atom_of_its_element": {"Ca 3d": 0.3, "Sc 3d": 0.94, "In 5s": 0.045, "In 5p": 0.4}}, "structure": {"cell": {"a": 5.406, "b": 7.445, "c": 16.191}, "sites": [["Ca", "2a", 0, 0, 0], ["Ca", "4i", 0, 0, 0.3208], ["Ca", "4j", 0.5, 0, 0.1621], ["Sc", "2d", 0.5, 0, 0.5], ["In", "4h", 0, 0.2217, 0.5], ["In", "8l", 0, 0.2699, 0.1584]], "relaxed_in": "r²SCAN", "starting_structure": "a calculated one from the Alexandria database"}, "ground_state": {"method": "r²SCAN", "program": "our DFT code", "energy_above_hull_meV_per_atom": 22, "magnetic_order": "none"}, "notes_on_the_results": {"notes": ["Within 1.5 eV of the Fermi level the density of states, per eV and atom and averaged over about 0.1 eV, is highest (1.25) at +1.45 eV. Within 1.5 eV of the Fermi level it is lowest (0.38) at +0.20 eV."]}, "run_times": {"this_property": ["Our DFT code, r²SCAN single point with density of states, 2 runs (12 atoms, 7×7×7 k-mesh, 13×13×13 k-mesh for the density of states): 60 to 72 s each on 16 vCPUs (AMD EPYC).", "Of these, the runs added for the analysis of the shells (methods run: r²SCAN) used 19 vCPU-minutes.", "Of these, the runs added for the analysis of the Fermi level (methods run: r²SCAN) used 16 vCPU-minutes.", "A calculation may also rest on runs that weren't added for it."]}}